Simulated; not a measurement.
{"formula": "Nb2Mn3Rh", "space_group": "P6_3/mmc", "property": "relaxed structure and formation energy", "method": {"name": "r²SCAN", "program": "dft", "known_error": "On magnetic metals in our tests, it missed measured formation enthalpies by 0.08 eV per atom and volumes by 2% on average. Its competing phases and elements may have used any of our builds. Put on one zero, their energies agreed within 0.13 meV per atom in nine of ten, but about one magnetic run in fifty ended in another state."}, "notes": ["A learned potential took the relaxation's first steps, and DFT finished it. No distortion of lower symmetry was looked for, except any that an order of spins or orbitals brings, so the crystal may be unstable against one.", "The hull is built from a list of measured and predicted phases of these elements, in the same method. Most of those were relaxed by a learned potential and then loosely by DFT, which in a few left the potential's cell as it was.", "In our tests the cohesive energies of 22 transition metals missed by 0.4 eV per atom on average, and a compound carries its elements' errors in proportion.", "The states at the Fermi level are averaged over about 0.1 eV.", "The formation energy is relative to bcc Nb, antiferromagnetic δ-Mn (lower in r²SCAN than its usual form) and fcc Rh.", "Our list of phases has no other structure of this formula, so none was compared.", "A non-collinear magnetic order, of which none was calculated, may be lower.", "r²SCAN can give a metal moments that are too large, or that the real one lacks, and can choose the wrong order.", "r²SCAN's large moments on Mn made several metals' volumes over 5% too large in our tests."], "caution": "Some of these results are doubtful; see the notes after them.", "structure": {"cell": {"a": 5.016, "c": 8.201}, "sites": [["Nb", "4f", "1/3", "2/3", 0.0649], ["Mn", "6h", 0.8287, 0.6574, 0.25], ["Rh", "2a", 0, 0, 0]], "relaxed_in": "r²SCAN", "before_relaxation": {"source": "a calculated one from the Alexandria database", "space_group": "P6_3/mmc", "cell": {"a": 4.81, "c": 8.275}, "sites": [["Nb", "4f", "1/3", "2/3", 0.0714], ["Mn", "6h", 0.8228, 0.6456, 0.25], ["Rh", "2a", 0, 0, 0]]}}, "values": {"formation_energy_eV_per_atom": -0.21, "energy_above_hull_meV_per_atom": 20, "cohesive_energy_eV_per_atom": 4.88, "band_gap_eV": 0.0, "states_at_fermi_level_per_eV_per_atom": 0.68, "unenhanced_sommerfeld_coefficient_mJ_per_K2_per_mol_of_atoms": 1.61, "density_g_per_cm3": 8.43, "volume_Å3_per_atom": 14.89, "magnetic_order": "antiferromagnetic", "kind_of_order_is_decided_in_this_method": true, "net_moment_μB_per_formula_unit": 0.0, "dimensions_of_bonding": 3, "is_polar": false, "nearest_neighbours_Å": {"Mn–Mn": 2.44, "Mn–Rh": 2.53, "Nb–Mn": 2.93}, "neighbours": {"Nb": "9 Mn (6 at 2.93 and 3 at 2.94 Å), 3 Rh at 2.94 Å and 4 Nb (1 at 3.04 and 3 at 3.09 Å)", "Mn": "4 Mn (2 at 2.44 and 2 at 2.58 Å), 2 Rh at 2.53 Å and 6 Nb (4 at 2.93 and 2 at 2.94 Å) [icosahedron]", "Rh": "6 Mn at 2.53 Å and 6 Nb at 2.94 Å [icosahedron]"}, "lowest_mixture_of_other_formulas": [{"formula": "Mn3Rh", "space_group": "Pm-3m", "share_of_atoms": 0.526, "formation_energy_eV_per_atom": -0.331, "structure_is_from": "the Materials Project"}, {"formula": "Nb8Rh", "space_group": "I4/mmm", "share_of_atoms": 0.316, "formation_energy_eV_per_atom": -0.157, "structure_is_from": "OQMD"}, {"formula": "NbMn2", "space_group": "Ama2", "share_of_atoms": 0.158, "formation_energy_eV_per_atom": -0.037}], "energy_above_that_mixture_meV_per_atom": 20}, "notes_on_the_results": {"notes": ["In its magnetic order, a distortion strains the crystal by up to 1.3% and shifts atoms by up to 0.09 Å, which is averaged out in the structure that is given."]}, "run_times": {"relaxation_and_ground_state": ["The learned potential PET-OMat, first guess at the structure, which DFT may not use (12 atoms): 10 s on 4 vCPUs (AMD EPYC).", "r²SCAN single point, 2 runs (12 atoms, spin-polarised): 44 s (75 k-points) and 48 s (245 k-points, light settings) on 4 vCPUs (Intel Xeon).", "r²SCAN relaxation, 7 runs (spin-polarised): from 11 s (12 atoms, 320 k-points, 9 steps) to 1.9 min (24 atoms, 120 k-points, 7 steps) on 16 vCPUs, summing to 5.6 min.", "r²SCAN single point, 4 runs (12 atoms, spin-polarised, light settings): from 26 s to 35 s (both of those: 245 k-points) on 4 vCPUs (Intel Xeon), summing to 2.1 min.", "r²SCAN single point, 17 runs (spin-polarised): from 8 s (12 atoms, 600 k-points) to 87 s (24 atoms, 250 k-points) on 16 vCPUs, summing to 8.2 min.", "r²SCAN single point with band energies (24 atoms, 250 k-points, bands at 203 k-points, spin-polarised): 2.1 min on 16 vCPUs (Intel Xeon).", "Together these used 4.5 vCPU-hours."]}}